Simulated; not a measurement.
{"formula": "LaNb2O6", "space_group": "C2/m", "property": "Bader charges", "method": {"name": "r²SCAN, with Bader's analysis of the density", "program": "our DFT code", "known_error": "In our tests on over 100 crystals, our DFT code's and VASP's mean charges of an element differed by 0.01 e in the median, and by about 0.3 e at most, in perchlorates, where our DFT code's match a calculation with all the electrons."}, "notes": ["A Bader charge is not an oxidation state: in a salt it's usually smaller, and in an alloy it also counts how the atoms share the space.", "Our own script averages the atoms' charges, and gives any maximum of the density on a bond between two like atoms of a non-metal or metalloid to those atoms.", "Electrons between the atoms, as in an electride, count as an atom's unless the density has a maximum there."], "values": {"mean_charges_e": {"La": 2.27, "Nb": 2.67, "O": -1.27}, "mean_basin_volumes_Å3": {"La": 19.3, "Nb": 9.6, "O": 14.9}}, "structure": {"cell": {"a": 9.614, "b": 4.064, "c": 7.246, "beta": 115.12}, "sites": [["La", "2a", 0, 0, 0], ["Nb", "4i", 0.1837, 0, 0.5978], ["O", "4i", 0.0121, 0, 0.679], ["O", "4i", 0.3042, 0, 0.4044], ["O", "4i", 0.3432, 0, 0.8624]], "relaxed_in": "r²SCAN", "starting_structure": "a calculated one from the Alexandria database"}, "ground_state": {"method": "r²SCAN", "program": "our DFT code", "energy_above_hull_meV_per_atom": 70, "magnetic_order": "none"}, "run_times": {"this_property": ["Our DFT code, r²SCAN single point with Bader charges (9 atoms, 720 k-points): 12 s on 16 vCPUs (AMD EPYC)."]}}